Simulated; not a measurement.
{"formula": "RuZn5", "space_group": "Immm", "property": "relaxed structure and formation energy", "method": {"name": "r²SCAN", "program": "dft", "known_error": "On alloys and other crystals with few anions or none in our tests, it missed measured formation enthalpies by 0.05 eV per atom and volumes by 1.5% on average. Its competing phases and elements may have used any of our builds. Put on one zero, their energies agreed within 0.13 meV per atom in nine of ten, but about one magnetic run in fifty ended in another state."}, "notes": ["A learned potential took the relaxation's first steps, and DFT finished it. No distortion of lower symmetry was looked for, except any that an order of spins or orbitals brings, so the crystal may be unstable against one.", "The hull is built from a list of measured and predicted phases of these elements, in the same method. Most of those were relaxed by a learned potential and then loosely by DFT, which in a few left the potential's cell as it was.", "In our tests the cohesive energies of 22 transition metals missed by 0.4 eV per atom on average, and a compound carries its elements' errors in proportion.", "The states at the Fermi level are averaged over about 0.1 eV.", "A label such as Zn1 counts that element's sites, in the structure's order.", "The formation energy is relative to hcp Ru and hcp Zn.", "Our list of phases has no other structure of this formula, so none was compared."], "structure": {"cell": {"a": 4.145, "b": 5.245, "c": 7.488}, "sites": [["Ru", "2a", 0, 0, 0], ["Zn", "2d", 0.5, 0, 0.5], ["Zn", "8l", 0, 0.2534, 0.3355]], "relaxed_in": "r²SCAN", "before_relaxation": {"source": "a calculated one from the Alexandria database", "space_group": "Immm", "cell": {"a": 4.209, "b": 5.31, "c": 7.598}, "sites": [["Ru", "2a", 0, 0, 0], ["Zn", "2d", 0.5, 0, 0.5], ["Zn", "8l", 0, 0.2539, 0.3354]]}}, "values": {"formation_energy_eV_per_atom": -0.136, "energy_above_hull_meV_per_atom": 28, "cohesive_energy_eV_per_atom": 2.41, "band_gap_eV": 0.0, "states_at_fermi_level_per_eV_per_atom": 0.31, "unenhanced_sommerfeld_coefficient_mJ_per_K2_per_mol_of_atoms": 0.72, "density_g_per_cm3": 8.73, "volume_Å3_per_atom": 13.57, "magnetic_order": "none", "dimensions_of_bonding": 3, "is_polar": false, "nearest_neighbours_Å": {"Zn–Zn": 2.44, "Ru–Zn": 2.62}, "neighbours": {"Ru": "14 Zn (2 at 2.62, 8 at 2.74 and 4 at 2.84 Å)", "Zn1": "2 Ru at 2.62 Å and 12 Zn (8 at 2.75 and 4 at 2.83 Å)", "Zn2": "8 Zn at 2.44 to 2.83 Å and 3 Ru (2 at 2.74 and 1 at 2.84 Å)"}, "lowest_mixture_of_other_formulas": [{"formula": "RuZn6", "space_group": "Fm-3m", "share_of_atoms": 0.778, "formation_energy_eV_per_atom": -0.162, "structure_is_from": "OQMD"}, {"formula": "RuZn3", "space_group": "I4/mmm", "share_of_atoms": 0.222, "formation_energy_eV_per_atom": -0.175, "structure_is_from": "the Materials Project"}], "energy_above_that_mixture_meV_per_atom": 28}, "notes_on_the_results": {"notes": ["The relaxed crystal is itself among the listed phases, one from Alexandria.", "No lower state came from starting with parallel or opposed spins."]}, "run_times": {"relaxation_and_ground_state": ["The learned potential PET-MAD, first guess at the structure, which DFT may not use (6 atoms): 11 s on 4 vCPUs (AMD EPYC).", "r²SCAN single point, 7 runs (6 atoms): from 8 s (576 k-points, light settings) to 14 s (1,152 k-points) on 4 vCPUs (AMD EPYC), summing to 80 s.", "r²SCAN single point, 4 runs (12 atoms, spin-polarised, light settings): from 6 s (270 k-points) to 9 s (288 k-points) on 16 vCPUs (AMD EPYC), summing to 32 s.", "r²SCAN relaxation (6 atoms, 576 k-points, 5 steps): 7 s on 16 vCPUs (AMD EPYC).", "r²SCAN single point with band energies (6 atoms, 576 k-points, bands at 463 k-points): 7 s on 16 vCPUs (AMD EPYC).", "Together these used 18 vCPU-minutes."]}}